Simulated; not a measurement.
{"series": "Added H atoms in amorphous In–Al–Zn oxide (In:Al:Zn = 3:1:2)", "what_changes": "the site", "about": "These values are gathered from the members' own records, and the series may have further members that aren't given here. A pair of members is compared in the methods that have both. The methods disagree on it if two put it in opposite orders, each by more than any stated margin, and it's otherwise too close to tell if one is within that margin. Signs are counted likewise. A percentage is null where the mean size is within the margin. Agreement between methods doesn't show that they're right.", "quantities": [{"quantity": "the level (+1/−1) from the conduction edge, in eV", "methods_and_checks": ["Plane-wave PAW DFT, in periodic amorphous cells of 52 to 72 metal atoms that a learned potential quenched and r²SCAN relaxed. r²SCAN found the structures, and the hybrids are single points there. DD-PBE0 has 1/ε∞ of exact exchange, and HISS is a double range-separated hybrid. \"HSE06, relaxed\" is no single point, but has each structure converged again in HSE06. At each charge DFT relaxed starting structures about the site, and for a full shell that stayed there a learned potential proposed more. The lowest form at the site was taken, which needn't be the lowest in the cell. Where hops were searched, it then settled, step by step, into any lower minimum that it reaches with its electrons kept, either over less than 0.2 eV or, if that minimum is no hop away, by a way no higher than its lowest hop. Values are for the settled form unless they say otherwise. H was searched throughout one sphere, of radius 3.5 Å about an O, so its forms lie at different places. At +1 it's a hydroxyl. At −1 it was searched as H⁻ on metal, and separately as a hydroxyl beside two electrons that metals trap within 4.2 Å of the H, and a level takes the lower of those in each method unless it says otherwise. That second search mostly began by drawing two metals together as the O between them made way, or by making room for a lone pair on any Sn, Sb or Ge. It had no learned potential, hops or settling, so how fast its form arises is unknown, and charge 0 wasn't started from it. A formation energy has the Fermi level at the conduction edge, counts O from ½O₂ and H from ½H₂ at rest, and has Kumagai and Oba's correction for a charge's images. A level (q/q′) is the Fermi level at which those charges tie. Levels are counted from the same method's conduction edge in the perfect cell, with its atoms at rest, so a negative one is in the gap and a positive one in the band. A site that has no such form, as one that traps nothing, has no value. A random sample of defects was repeated, across some tens of amorphous oxides of In or Sn with various other cations. From each method's conduction edge, 136 levels lay on average 0.53 eV higher in r²SCAN than in the RPA with G₀W₀'s edge, and 0.38 higher in HSE06 (20 and 14% of G₀W₀'s gap). DD-PBE0's and HISS's differed from the RPA's by 2 and 4% of it (root mean squares), though their gaps are 19 and 23% wider. None of those was a one-electron level, or that of a hydroxyl's own search. Shallow forms may ionise in a larger cell. Nothing that this method gives for defects in this film has been checked against measurements. Against six measured amorphous oxides with Sn or Mg, HSE06's gaps were on average 31% too narrow, and HISS's and DD-PBE0's 12 and 15% off (root mean squares). What follows is of the same method in oxides of In, Ga and Zn alone. We found no measured thermodynamic level or formation energy of this defect in an amorphous film, so those and their trends with composition are unchecked. r²SCAN and HSE06 make H a shallow donor in crystalline ZnO, In₂O₃ and β-Ga₂O₃, as H or muonium is observed to be, while DD-PBE0 and HISS put its (+1/−1) level 0.3 eV under β-Ga₂O₃'s conduction edge. In dense amorphous InGaZnO₄ each method makes the lowest H⁺ stabler than the lowest H⁻ up to the conduction edge, in all eight cells, and in HSE06 no neutral atom was stable at any of 58 sites, as measured carriers and muons imply. A hydroxyl beside two trapped electrons, which was searched after that check, is stabler than the cell's lowest H⁺ at the edge in one of them in DD-PBE0 and HISS, and in none in r²SCAN or HSE06. With no bar set, H⁻'s filled level there (at the 50 or so sites where it stood out from the valence band) was on average 27% shallower in HSE06 than a measured state that grows with H but may be OH's, and 3 to 6% deeper in HISS and DD-PBE0. Five of hydrogen's harmonic wavenumbers in crystalline ZnO and In₂O₃ were 5.3% from measured ones in r²SCAN (root mean square, with the stretches' anharmonicity taken out), which just misses our bar of 5%. HSE06's gap of amorphous InGaZnO₄ is 21% under measured ones, and DD-PBE0's and HISS's are 8 to 9% over."], "members": [{"member": "cell 1, site 115", "note": "Its trapped form is shallow in r²SCAN.", "r²SCAN": 0.83, "HSE06": 0.56, "DD-PBE0": 0.17, "HISS": 0.22, "HSE06, relaxed": 0.52}, {"member": "cell 1, site 124", "r²SCAN": 1.08, "HSE06": 0.88, "DD-PBE0": 0.49, "HISS": 0.56, "HSE06, relaxed": 0.84}, {"member": "cell 1, site 139", "r²SCAN": 0.71, "HSE06": 0.53, "DD-PBE0": 0.15, "HISS": 0.23, "HSE06, relaxed": 0.5}, {"member": "cell 2, site 101", "r²SCAN": 0.54, "HSE06": 0.41, "DD-PBE0": 0.04, "HISS": 0.18, "HSE06, relaxed": 0.36}, {"member": "cell 2, site 70", "r²SCAN": 0.34, "HSE06": 0.2, "DD-PBE0": -0.18, "HISS": -0.05, "HSE06, relaxed": 0.15}, {"member": "cell 2, site 83", "r²SCAN": 0.87, "HSE06": 0.79, "DD-PBE0": 0.41, "HISS": 0.5, "HSE06, relaxed": 0.74}, {"member": "cell 3, site 137", "note": "Its trapped form is shallow in r²SCAN.", "r²SCAN": 1.11, "HSE06": 0.93, "DD-PBE0": 0.54, "HISS": 0.63, "HSE06, relaxed": 0.89}, {"member": "cell 3, site 69", "note": "Its trapped form is shallow in r²SCAN.", "r²SCAN": 1.08, "HSE06": 0.93, "DD-PBE0": 0.56, "HISS": 0.71}, {"member": "cell 3, site 85", "r²SCAN": 1.0, "HSE06": 0.87, "DD-PBE0": 0.5, "HISS": 0.69, "HSE06, relaxed": 0.84}, {"member": "cell 4, site 103", "r²SCAN": 0.77, "HSE06": 0.55, "DD-PBE0": 0.15, "HISS": 0.22, "HSE06, relaxed": 0.52}, {"member": "cell 4, site 138", "note": "Its trapped form is shallow in r²SCAN.", "r²SCAN": 0.94, "HSE06": 0.84, "DD-PBE0": 0.48, "HISS": 0.66, "HSE06, relaxed": 0.8}, {"member": "cell 4, site 86", "note": "Its trapped form is shallow in r²SCAN.", "r²SCAN": 0.78, "HSE06": 0.49, "DD-PBE0": 0.08, "HISS": 0.02, "HSE06, relaxed": 0.44}, {"member": "cell 5, site 128", "note": "Its trapped form is shallow in r²SCAN.", "r²SCAN": 0.62, "HSE06": 0.49, "DD-PBE0": 0.13, "HISS": 0.29, "HSE06, relaxed": 0.4}, {"member": "cell 5, site 66", "note": "Its trapped form is shallow in r²SCAN.", "r²SCAN": 0.68, "HSE06": 0.37, "DD-PBE0": -0.03, "HISS": -0.02, "HSE06, relaxed": 0.31}, {"member": "cell 5, site 90", "note": "Its trapped form is shallow in r²SCAN.", "r²SCAN": 1.0, "HSE06": 0.8, "DD-PBE0": 0.43, "HISS": 0.57, "HSE06, relaxed": 0.75}, {"member": "cell 6, site 123", "note": "Its trapped form is shallow in r²SCAN.", "r²SCAN": 0.83, "HSE06": 0.66, "DD-PBE0": 0.29, "HISS": 0.39}, {"member": "cell 6, site 78", "note": "Its trapped form is shallow in r²SCAN.", "r²SCAN": 0.65, "HSE06": 0.48, "DD-PBE0": 0.12, "HISS": 0.2, "HSE06, relaxed": 0.42}, {"member": "cell 6, site 90", "note": "Its trapped form is shallow in r²SCAN.", "r²SCAN": 0.8, "HSE06": 0.54, "DD-PBE0": 0.14, "HISS": 0.14, "HSE06, relaxed": 0.5}], "agreement": {"margin": 0.05, "all methods": {"on_each_member's_sign": {"agree": 14, "disagree": 1, "too_close_to_tell": 3}, "on_each_pair's_order": {"agree": 99, "disagree": 16, "too_close_to_tell": 38}}, "HSE06 against r²SCAN": {"on_each_member's_sign": {"agree": 18, "disagree": 0}, "on_each_pair's_order": {"agree": 118, "disagree": 1, "too_close_to_tell": 34}, "mean_difference": -0.184, "mean_absolute_difference_as_percent_of_the_mean_size": 22.6, "mean_absolute_difference_in_changes_between_members_as_percent_of_their_mean_size": 31.9}, "DD-PBE0 against r²SCAN": {"on_each_member's_sign": {"agree": 15, "disagree": 1, "too_close_to_tell": 2}, "on_each_pair's_order": {"agree": 112, "disagree": 3, "too_close_to_tell": 38}, "mean_difference": -0.564, "mean_absolute_difference_as_percent_of_the_mean_size": 69.4, "mean_absolute_difference_in_changes_between_members_as_percent_of_their_mean_size": 38.1}, "HISS against r²SCAN": {"on_each_member's_sign": {"agree": 15, "disagree": 0, "too_close_to_tell": 3}, "on_each_pair's_order": {"agree": 102, "disagree": 16, "too_close_to_tell": 35}, "mean_difference": -0.472, "mean_absolute_difference_as_percent_of_the_mean_size": 58.0, "mean_absolute_difference_in_changes_between_members_as_percent_of_their_mean_size": 67.2}, "HSE06, relaxed against r²SCAN": {"on_each_member's_sign": {"agree": 16, "disagree": 0}, "on_each_pair's_order": {"agree": 93, "disagree": 2, "too_close_to_tell": 25}, "mean_difference": -0.234, "mean_absolute_difference_as_percent_of_the_mean_size": 29.4, "mean_absolute_difference_in_changes_between_members_as_percent_of_their_mean_size": 33.5}}}, {"quantity": "the level (+1/−1) from the conduction edge once each charge has made the most downhill of its lowest few hops, if any, in eV", "methods_and_checks": ["Plane-wave PAW DFT, in periodic amorphous cells of 52 to 72 metal atoms that a learned potential quenched and r²SCAN relaxed. r²SCAN found the structures, and the hybrids are single points there. DD-PBE0 has 1/ε∞ of exact exchange, and HISS is a double range-separated hybrid. \"HSE06, relaxed\" is no single point, but has each structure converged again in HSE06. At each charge DFT relaxed starting structures about the site, and for a full shell that stayed there a learned potential proposed more. The lowest form at the site was taken, which needn't be the lowest in the cell. Where hops were searched, it then settled, step by step, into any lower minimum that it reaches with its electrons kept, either over less than 0.2 eV or, if that minimum is no hop away, by a way no higher than its lowest hop. Values are for the settled form unless they say otherwise. H was searched throughout one sphere, of radius 3.5 Å about an O, so its forms lie at different places. At +1 it's a hydroxyl. At −1 it was searched as H⁻ on metal, and separately as a hydroxyl beside two electrons that metals trap within 4.2 Å of the H, and a level takes the lower of those in each method unless it says otherwise. That second search mostly began by drawing two metals together as the O between them made way, or by making room for a lone pair on any Sn, Sb or Ge. It had no learned potential, hops or settling, so how fast its form arises is unknown, and charge 0 wasn't started from it. A formation energy has the Fermi level at the conduction edge, counts O from ½O₂ and H from ½H₂ at rest, and has Kumagai and Oba's correction for a charge's images. A level (q/q′) is the Fermi level at which those charges tie. Levels are counted from the same method's conduction edge in the perfect cell, with its atoms at rest, so a negative one is in the gap and a positive one in the band. A site that has no such form, as one that traps nothing, has no value. A random sample of defects was repeated, across some tens of amorphous oxides of In or Sn with various other cations. From each method's conduction edge, 136 levels lay on average 0.53 eV higher in r²SCAN than in the RPA with G₀W₀'s edge, and 0.38 higher in HSE06 (20 and 14% of G₀W₀'s gap). DD-PBE0's and HISS's differed from the RPA's by 2 and 4% of it (root mean squares), though their gaps are 19 and 23% wider. None of those was a one-electron level, or that of a hydroxyl's own search. Shallow forms may ionise in a larger cell. Nothing that this method gives for defects in this film has been checked against measurements. Against six measured amorphous oxides with Sn or Mg, HSE06's gaps were on average 31% too narrow, and HISS's and DD-PBE0's 12 and 15% off (root mean squares). What follows is of the same method in oxides of In, Ga and Zn alone. We found no measured thermodynamic level or formation energy of this defect in an amorphous film, so those and their trends with composition are unchecked. r²SCAN and HSE06 make H a shallow donor in crystalline ZnO, In₂O₃ and β-Ga₂O₃, as H or muonium is observed to be, while DD-PBE0 and HISS put its (+1/−1) level 0.3 eV under β-Ga₂O₃'s conduction edge. In dense amorphous InGaZnO₄ each method makes the lowest H⁺ stabler than the lowest H⁻ up to the conduction edge, in all eight cells, and in HSE06 no neutral atom was stable at any of 58 sites, as measured carriers and muons imply. A hydroxyl beside two trapped electrons, which was searched after that check, is stabler than the cell's lowest H⁺ at the edge in one of them in DD-PBE0 and HISS, and in none in r²SCAN or HSE06. With no bar set, H⁻'s filled level there (at the 50 or so sites where it stood out from the valence band) was on average 27% shallower in HSE06 than a measured state that grows with H but may be OH's, and 3 to 6% deeper in HISS and DD-PBE0. Five of hydrogen's harmonic wavenumbers in crystalline ZnO and In₂O₃ were 5.3% from measured ones in r²SCAN (root mean square, with the stretches' anharmonicity taken out), which just misses our bar of 5%. HSE06's gap of amorphous InGaZnO₄ is 21% under measured ones, and DD-PBE0's and HISS's are 8 to 9% over."], "members": [{"member": "cell 1, site 115", "note": "Its trapped form is shallow in r²SCAN.", "r²SCAN": 0.83, "HSE06": 0.56, "DD-PBE0": 0.17, "HISS": 0.22, "HSE06, relaxed": 0.52}, {"member": "cell 1, site 124", "r²SCAN": 1.08, "HSE06": 0.88, "DD-PBE0": 0.49, "HISS": 0.56, "HSE06, relaxed": 0.84}, {"member": "cell 1, site 139", "r²SCAN": 0.71, "HSE06": 0.53, "DD-PBE0": 0.15, "HISS": 0.23, "HSE06, relaxed": 0.5}, {"member": "cell 2, site 101", "r²SCAN": 0.54, "HSE06": 0.41, "DD-PBE0": 0.04, "HISS": 0.18, "HSE06, relaxed": 0.36}, {"member": "cell 2, site 70", "r²SCAN": 0.57, "HSE06": 0.43, "DD-PBE0": 0.06, "HISS": 0.2, "HSE06, relaxed": 0.39}, {"member": "cell 2, site 83", "r²SCAN": 0.87, "HSE06": 0.79, "DD-PBE0": 0.41, "HISS": 0.5, "HSE06, relaxed": 0.74}, {"member": "cell 3, site 137", "note": "Its trapped form is shallow in r²SCAN.", "r²SCAN": 1.11, "HSE06": 0.93, "DD-PBE0": 0.54, "HISS": 0.63, "HSE06, relaxed": 0.89}, {"member": "cell 3, site 69", "note": "Its trapped form is shallow in r²SCAN.", "r²SCAN": 1.08, "HSE06": 0.93, "DD-PBE0": 0.56, "HISS": 0.71}, {"member": "cell 3, site 85", "r²SCAN": 1.0, "HSE06": 0.87, "DD-PBE0": 0.5, "HISS": 0.69, "HSE06, relaxed": 0.84}, {"member": "cell 4, site 103", "r²SCAN": 0.77, "HSE06": 0.55, "DD-PBE0": 0.15, "HISS": 0.22, "HSE06, relaxed": 0.52}, {"member": "cell 4, site 138", "note": "Its trapped form is shallow in r²SCAN.", "r²SCAN": 0.83, "HSE06": 0.75, "DD-PBE0": 0.39, "HISS": 0.55, "HSE06, relaxed": 0.7}, {"member": "cell 4, site 86", "note": "Its trapped form is shallow in r²SCAN.", "r²SCAN": 0.78, "HSE06": 0.49, "DD-PBE0": 0.08, "HISS": 0.02, "HSE06, relaxed": 0.44}, {"member": "cell 5, site 128", "note": "Its trapped form is shallow in r²SCAN.", "r²SCAN": 0.65, "HSE06": 0.49, "DD-PBE0": 0.13, "HISS": 0.27, "HSE06, relaxed": 0.41}, {"member": "cell 5, site 66", "note": "Its trapped form is shallow in r²SCAN.", "r²SCAN": 0.68, "HSE06": 0.37, "DD-PBE0": -0.03, "HISS": -0.02, "HSE06, relaxed": 0.31}, {"member": "cell 5, site 90", "note": "Its trapped form is shallow in r²SCAN.", "r²SCAN": 1.01, "HSE06": 0.85, "DD-PBE0": 0.48, "HISS": 0.51, "HSE06, relaxed": 0.79}, {"member": "cell 6, site 123", "note": "Its trapped form is shallow in r²SCAN.", "r²SCAN": 0.83, "HSE06": 0.66, "DD-PBE0": 0.29, "HISS": 0.39}, {"member": "cell 6, site 78", "note": "Its trapped form is shallow in r²SCAN.", "r²SCAN": 0.65, "HSE06": 0.48, "DD-PBE0": 0.12, "HISS": 0.2, "HSE06, relaxed": 0.42}, {"member": "cell 6, site 90", "note": "Its trapped form is shallow in r²SCAN.", "r²SCAN": 0.8, "HSE06": 0.54, "DD-PBE0": 0.14, "HISS": 0.14, "HSE06, relaxed": 0.5}], "agreement": {"margin": 0.05, "all methods": {"on_each_member's_sign": {"agree": 15, "disagree": 0, "too_close_to_tell": 3}, "on_each_pair's_order": {"agree": 90, "disagree": 13, "too_close_to_tell": 50}}, "HSE06 against r²SCAN": {"on_each_member's_sign": {"agree": 18, "disagree": 0}, "on_each_pair's_order": {"agree": 114, "disagree": 1, "too_close_to_tell": 38}, "mean_difference": -0.182, "mean_absolute_difference_as_percent_of_the_mean_size": 22.2, "mean_absolute_difference_in_changes_between_members_as_percent_of_their_mean_size": 36.8}, "DD-PBE0 against r²SCAN": {"on_each_member's_sign": {"agree": 16, "disagree": 0, "too_close_to_tell": 2}, "on_each_pair's_order": {"agree": 107, "disagree": 3, "too_close_to_tell": 43}, "mean_difference": -0.562, "mean_absolute_difference_as_percent_of_the_mean_size": 68.4, "mean_absolute_difference_in_changes_between_members_as_percent_of_their_mean_size": 44.2}, "HISS against r²SCAN": {"on_each_member's_sign": {"agree": 16, "disagree": 0, "too_close_to_tell": 2}, "on_each_pair's_order": {"agree": 92, "disagree": 13, "too_close_to_tell": 48}, "mean_difference": -0.477, "mean_absolute_difference_as_percent_of_the_mean_size": 58.1, "mean_absolute_difference_in_changes_between_members_as_percent_of_their_mean_size": 76.4}, "HSE06, relaxed against r²SCAN": {"on_each_member's_sign": {"agree": 16, "disagree": 0}, "on_each_pair's_order": {"agree": 86, "disagree": 2, "too_close_to_tell": 32}, "mean_difference": -0.232, "mean_absolute_difference_as_percent_of_the_mean_size": 28.8, "mean_absolute_difference_in_changes_between_members_as_percent_of_their_mean_size": 40.0}}}, {"quantity": "the formation energy at charge +1, in eV", "methods_and_checks": ["Plane-wave PAW DFT, in periodic amorphous cells of 52 to 72 metal atoms that a learned potential quenched and r²SCAN relaxed. r²SCAN found the structures, and the hybrids are single points there. DD-PBE0 has 1/ε∞ of exact exchange, and HISS is a double range-separated hybrid. \"HSE06, relaxed\" is no single point, but has each structure converged again in HSE06. At each charge DFT relaxed starting structures about the site, and for a full shell that stayed there a learned potential proposed more. The lowest form at the site was taken, which needn't be the lowest in the cell. Where hops were searched, it then settled, step by step, into any lower minimum that it reaches with its electrons kept, either over less than 0.2 eV or, if that minimum is no hop away, by a way no higher than its lowest hop. Values are for the settled form unless they say otherwise. H was searched throughout one sphere, of radius 3.5 Å about an O, so its forms lie at different places. At +1 it's a hydroxyl. At −1 it was searched as H⁻ on metal, and separately as a hydroxyl beside two electrons that metals trap within 4.2 Å of the H, and a level takes the lower of those in each method unless it says otherwise. That second search mostly began by drawing two metals together as the O between them made way, or by making room for a lone pair on any Sn, Sb or Ge. It had no learned potential, hops or settling, so how fast its form arises is unknown, and charge 0 wasn't started from it. A formation energy has the Fermi level at the conduction edge, counts O from ½O₂ and H from ½H₂ at rest, and has Kumagai and Oba's correction for a charge's images. A level (q/q′) is the Fermi level at which those charges tie. Levels are counted from the same method's conduction edge in the perfect cell, with its atoms at rest, so a negative one is in the gap and a positive one in the band. A site that has no such form, as one that traps nothing, has no value. A random sample of defects was repeated, across some tens of amorphous oxides of In or Sn with various other cations. From each method's conduction edge, 136 levels lay on average 0.53 eV higher in r²SCAN than in the RPA with G₀W₀'s edge, and 0.38 higher in HSE06 (20 and 14% of G₀W₀'s gap). DD-PBE0's and HISS's differed from the RPA's by 2 and 4% of it (root mean squares), though their gaps are 19 and 23% wider. None of those was a one-electron level, or that of a hydroxyl's own search. Shallow forms may ionise in a larger cell. Nothing that this method gives for defects in this film has been checked against measurements. Against six measured amorphous oxides with Sn or Mg, HSE06's gaps were on average 31% too narrow, and HISS's and DD-PBE0's 12 and 15% off (root mean squares). What follows is of the same method in oxides of In, Ga and Zn alone. We found no measured thermodynamic level or formation energy of this defect in an amorphous film, so those and their trends with composition are unchecked. r²SCAN and HSE06 make H a shallow donor in crystalline ZnO, In₂O₃ and β-Ga₂O₃, as H or muonium is observed to be, while DD-PBE0 and HISS put its (+1/−1) level 0.3 eV under β-Ga₂O₃'s conduction edge. In dense amorphous InGaZnO₄ each method makes the lowest H⁺ stabler than the lowest H⁻ up to the conduction edge, in all eight cells, and in HSE06 no neutral atom was stable at any of 58 sites, as measured carriers and muons imply. A hydroxyl beside two trapped electrons, which was searched after that check, is stabler than the cell's lowest H⁺ at the edge in one of them in DD-PBE0 and HISS, and in none in r²SCAN or HSE06. With no bar set, H⁻'s filled level there (at the 50 or so sites where it stood out from the valence band) was on average 27% shallower in HSE06 than a measured state that grows with H but may be OH's, and 3 to 6% deeper in HISS and DD-PBE0. Five of hydrogen's harmonic wavenumbers in crystalline ZnO and In₂O₃ were 5.3% from measured ones in r²SCAN (root mean square, with the stretches' anharmonicity taken out), which just misses our bar of 5%. HSE06's gap of amorphous InGaZnO₄ is 21% under measured ones, and DD-PBE0's and HISS's are 8 to 9% over."], "members": [{"member": "cell 1, site 115", "note": "Its own metals are In2Zn.", "r²SCAN": -0.73, "HSE06": -0.51, "DD-PBE0": -0.11, "HISS": -0.09, "HSE06, relaxed": -0.48}, {"member": "cell 1, site 124", "note": "Its own metals are In2Zn.", "r²SCAN": -1.05, "HSE06": -0.89, "DD-PBE0": -0.5, "HISS": -0.53, "HSE06, relaxed": -0.86}, {"member": "cell 1, site 139", "note": "Its own metals are InZn.", "r²SCAN": -1.13, "HSE06": -1.07, "DD-PBE0": -0.7, "HISS": -0.82, "HSE06, relaxed": -1.03}, {"member": "cell 2, site 101", "note": "Its own metals are In3.", "r²SCAN": -0.82, "HSE06": -0.66, "DD-PBE0": -0.28, "HISS": -0.32, "HSE06, relaxed": -0.61}, {"member": "cell 2, site 70", "note": "Its own metals are In3.", "r²SCAN": -0.76, "HSE06": -0.61, "DD-PBE0": -0.23, "HISS": -0.26, "HSE06, relaxed": -0.56}, {"member": "cell 2, site 83", "note": "Its own metals are In2Zn.", "r²SCAN": -0.96, "HSE06": -0.88, "DD-PBE0": -0.52, "HISS": -0.64, "HSE06, relaxed": -0.84}, {"member": "cell 3, site 137", "note": "Its own metals are In3.", "r²SCAN": -1.1, "HSE06": -1.0, "DD-PBE0": -0.62, "HISS": -0.72, "HSE06, relaxed": -0.96}, {"member": "cell 3, site 69", "note": "Its own metals are InZn.", "r²SCAN": -1.37, "HSE06": -1.2, "DD-PBE0": -0.8, "HISS": -0.82, "HSE06, relaxed": -1.17}, {"member": "cell 3, site 85", "note": "Its own metals are In3.", "r²SCAN": -1.36, "HSE06": -1.26, "DD-PBE0": -0.88, "HISS": -0.97, "HSE06, relaxed": -1.24}, {"member": "cell 4, site 103", "note": "Its own metals are In2Zn.", "r²SCAN": -0.99, "HSE06": -0.84, "DD-PBE0": -0.45, "HISS": -0.48, "HSE06, relaxed": -0.8}, {"member": "cell 4, site 138", "note": "Its own metals are InAlZn.", "r²SCAN": -0.97, "HSE06": -1.01, "DD-PBE0": -0.66, "HISS": -0.87, "HSE06, relaxed": -0.97}, {"member": "cell 4, site 86", "note": "Its own metals are InAl.", "r²SCAN": -0.75, "HSE06": -0.46, "DD-PBE0": -0.04, "HISS": 0.08, "HSE06, relaxed": -0.41}, {"member": "cell 5, site 128", "note": "Its own metals are In3.", "r²SCAN": -0.78, "HSE06": -0.65, "DD-PBE0": -0.27, "HISS": -0.37, "HSE06, relaxed": -0.58}, {"member": "cell 5, site 66", "note": "Its own metals are In2Zn.", "r²SCAN": -0.64, "HSE06": -0.41, "DD-PBE0": -0.01, "HISS": 0.02, "HSE06, relaxed": -0.32}, {"member": "cell 5, site 90", "note": "Its own metals are In3.", "r²SCAN": -0.75, "HSE06": -0.56, "DD-PBE0": -0.18, "HISS": -0.24, "HSE06, relaxed": -0.51}, {"member": "cell 6, site 123", "note": "Its own metals are In3.", "r²SCAN": -0.95, "HSE06": -0.76, "DD-PBE0": -0.38, "HISS": -0.36}, {"member": "cell 6, site 78", "note": "Its own metals are In2.", "r²SCAN": -0.83, "HSE06": -0.71, "DD-PBE0": -0.33, "HISS": -0.37, "HSE06, relaxed": -0.68}, {"member": "cell 6, site 90", "note": "Its own metals are In2Zn.", "r²SCAN": -0.94, "HSE06": -0.76, "DD-PBE0": -0.37, "HISS": -0.37, "HSE06, relaxed": -0.71}], "agreement": {"margin": 0.05, "all methods": {"on_each_member's_sign": {"agree": 16, "disagree": 1, "too_close_to_tell": 1}, "on_each_pair's_order": {"agree": 112, "disagree": 4, "too_close_to_tell": 37}}, "HSE06 against r²SCAN": {"on_each_member's_sign": {"agree": 18, "disagree": 0}, "on_each_pair's_order": {"agree": 119, "disagree": 1, "too_close_to_tell": 33}, "mean_difference": 0.147, "mean_absolute_difference_as_percent_of_the_mean_size": 16.1, "mean_absolute_difference_in_changes_between_members_as_percent_of_their_mean_size": 34.7}, "DD-PBE0 against r²SCAN": {"on_each_member's_sign": {"agree": 16, "disagree": 0, "too_close_to_tell": 2}, "on_each_pair's_order": {"agree": 118, "disagree": 1, "too_close_to_tell": 34}, "mean_difference": 0.531, "mean_absolute_difference_as_percent_of_the_mean_size": 56.6, "mean_absolute_difference_in_changes_between_members_as_percent_of_their_mean_size": 41.2}, "HISS against r²SCAN": {"on_each_member's_sign": {"agree": 16, "disagree": 1, "too_close_to_tell": 1}, "on_each_pair's_order": {"agree": 113, "disagree": 4, "too_close_to_tell": 36}, "mean_difference": 0.486, "mean_absolute_difference_as_percent_of_the_mean_size": 51.8, "mean_absolute_difference_in_changes_between_members_as_percent_of_their_mean_size": 75.4}, "HSE06, relaxed against r²SCAN": {"on_each_member's_sign": {"agree": 17, "disagree": 0}, "on_each_pair's_order": {"agree": 109, "disagree": 1, "too_close_to_tell": 26}, "mean_difference": 0.188, "mean_absolute_difference_as_percent_of_the_mean_size": 20.1, "mean_absolute_difference_in_changes_between_members_as_percent_of_their_mean_size": 37.6}}}, {"quantity": "the formation energy at charge −1, in eV", "methods_and_checks": ["Plane-wave PAW DFT, in periodic amorphous cells of 52 to 72 metal atoms that a learned potential quenched and r²SCAN relaxed. r²SCAN found the structures, and the hybrids are single points there. DD-PBE0 has 1/ε∞ of exact exchange, and HISS is a double range-separated hybrid. \"HSE06, relaxed\" is no single point, but has each structure converged again in HSE06. At each charge DFT relaxed starting structures about the site, and for a full shell that stayed there a learned potential proposed more. The lowest form at the site was taken, which needn't be the lowest in the cell. Where hops were searched, it then settled, step by step, into any lower minimum that it reaches with its electrons kept, either over less than 0.2 eV or, if that minimum is no hop away, by a way no higher than its lowest hop. Values are for the settled form unless they say otherwise. H was searched throughout one sphere, of radius 3.5 Å about an O, so its forms lie at different places. At +1 it's a hydroxyl. At −1 it was searched as H⁻ on metal, and separately as a hydroxyl beside two electrons that metals trap within 4.2 Å of the H, and a level takes the lower of those in each method unless it says otherwise. That second search mostly began by drawing two metals together as the O between them made way, or by making room for a lone pair on any Sn, Sb or Ge. It had no learned potential, hops or settling, so how fast its form arises is unknown, and charge 0 wasn't started from it. A formation energy has the Fermi level at the conduction edge, counts O from ½O₂ and H from ½H₂ at rest, and has Kumagai and Oba's correction for a charge's images. A level (q/q′) is the Fermi level at which those charges tie. Levels are counted from the same method's conduction edge in the perfect cell, with its atoms at rest, so a negative one is in the gap and a positive one in the band. A site that has no such form, as one that traps nothing, has no value. A random sample of defects was repeated, across some tens of amorphous oxides of In or Sn with various other cations. From each method's conduction edge, 136 levels lay on average 0.53 eV higher in r²SCAN than in the RPA with G₀W₀'s edge, and 0.38 higher in HSE06 (20 and 14% of G₀W₀'s gap). DD-PBE0's and HISS's differed from the RPA's by 2 and 4% of it (root mean squares), though their gaps are 19 and 23% wider. None of those was a one-electron level, or that of a hydroxyl's own search. Shallow forms may ionise in a larger cell. Nothing that this method gives for defects in this film has been checked against measurements. Against six measured amorphous oxides with Sn or Mg, HSE06's gaps were on average 31% too narrow, and HISS's and DD-PBE0's 12 and 15% off (root mean squares). What follows is of the same method in oxides of In, Ga and Zn alone. We found no measured thermodynamic level or formation energy of this defect in an amorphous film, so those and their trends with composition are unchecked. r²SCAN and HSE06 make H a shallow donor in crystalline ZnO, In₂O₃ and β-Ga₂O₃, as H or muonium is observed to be, while DD-PBE0 and HISS put its (+1/−1) level 0.3 eV under β-Ga₂O₃'s conduction edge. In dense amorphous InGaZnO₄ each method makes the lowest H⁺ stabler than the lowest H⁻ up to the conduction edge, in all eight cells, and in HSE06 no neutral atom was stable at any of 58 sites, as measured carriers and muons imply. A hydroxyl beside two trapped electrons, which was searched after that check, is stabler than the cell's lowest H⁺ at the edge in one of them in DD-PBE0 and HISS, and in none in r²SCAN or HSE06. With no bar set, H⁻'s filled level there (at the 50 or so sites where it stood out from the valence band) was on average 27% shallower in HSE06 than a measured state that grows with H but may be OH's, and 3 to 6% deeper in HISS and DD-PBE0. Five of hydrogen's harmonic wavenumbers in crystalline ZnO and In₂O₃ were 5.3% from measured ones in r²SCAN (root mean square, with the stretches' anharmonicity taken out), which just misses our bar of 5%. HSE06's gap of amorphous InGaZnO₄ is 21% under measured ones, and DD-PBE0's and HISS's are 8 to 9% over."], "members": [{"member": "cell 1, site 115", "note": "Its trapped form is shallow in r²SCAN.", "r²SCAN": 0.92, "HSE06": 0.62, "DD-PBE0": 0.23, "HISS": 0.34, "HSE06, relaxed": 0.57}, {"member": "cell 1, site 124", "r²SCAN": 1.1, "HSE06": 0.86, "DD-PBE0": 0.48, "HISS": 0.59, "HSE06, relaxed": 0.82}, {"member": "cell 1, site 139", "r²SCAN": 0.3, "HSE06": 0.0, "DD-PBE0": -0.4, "HISS": -0.35, "HSE06, relaxed": -0.04}, {"member": "cell 2, site 101", "r²SCAN": 0.26, "HSE06": 0.16, "DD-PBE0": -0.2, "HISS": 0.04, "HSE06, relaxed": 0.12}, {"member": "cell 2, site 70", "r²SCAN": -0.08, "HSE06": -0.21, "DD-PBE0": -0.58, "HISS": -0.36, "HSE06, relaxed": -0.26}, {"member": "cell 2, site 83", "r²SCAN": 0.77, "HSE06": 0.69, "DD-PBE0": 0.31, "HISS": 0.35, "HSE06, relaxed": 0.64}, {"member": "cell 3, site 137", "note": "Its trapped form is shallow in r²SCAN.", "r²SCAN": 1.11, "HSE06": 0.85, "DD-PBE0": 0.46, "HISS": 0.55, "HSE06, relaxed": 0.82}, {"member": "cell 3, site 69", "note": "Its trapped form is shallow in r²SCAN.", "r²SCAN": 0.8, "HSE06": 0.67, "DD-PBE0": 0.33, "HISS": 0.6}, {"member": "cell 3, site 85", "r²SCAN": 0.63, "HSE06": 0.47, "DD-PBE0": 0.13, "HISS": 0.41, "HSE06, relaxed": 0.45}, {"member": "cell 4, site 103", "r²SCAN": 0.56, "HSE06": 0.25, "DD-PBE0": -0.14, "HISS": -0.03, "HSE06, relaxed": 0.25}, {"member": "cell 4, site 138", "note": "Its trapped form is shallow in r²SCAN.", "r²SCAN": 0.91, "HSE06": 0.67, "DD-PBE0": 0.31, "HISS": 0.45, "HSE06, relaxed": 0.63}, {"member": "cell 4, site 86", "note": "Its trapped form is shallow in r²SCAN.", "r²SCAN": 0.81, "HSE06": 0.52, "DD-PBE0": 0.12, "HISS": 0.11, "HSE06, relaxed": 0.48}, {"member": "cell 5, site 128", "note": "Its trapped form is shallow in r²SCAN.", "r²SCAN": 0.46, "HSE06": 0.32, "DD-PBE0": -0.01, "HISS": 0.22, "HSE06, relaxed": 0.21}, {"member": "cell 5, site 66", "note": "Its trapped form is shallow in r²SCAN.", "r²SCAN": 0.71, "HSE06": 0.33, "DD-PBE0": -0.07, "HISS": -0.01, "HSE06, relaxed": 0.29}, {"member": "cell 5, site 90", "note": "Its trapped form is shallow in r²SCAN.", "r²SCAN": 1.24, "HSE06": 1.05, "DD-PBE0": 0.69, "HISS": 0.91, "HSE06, relaxed": 0.99}, {"member": "cell 6, site 123", "note": "Its trapped form is shallow in r²SCAN.", "r²SCAN": 0.7, "HSE06": 0.57, "DD-PBE0": 0.21, "HISS": 0.42, "HSE06, relaxed": 0.51}, {"member": "cell 6, site 78", "note": "Its trapped form is shallow in r²SCAN.", "r²SCAN": 0.47, "HSE06": 0.26, "DD-PBE0": -0.08, "HISS": 0.03, "HSE06, relaxed": 0.16}, {"member": "cell 6, site 90", "note": "Its trapped form is shallow in r²SCAN.", "r²SCAN": 0.65, "HSE06": 0.32, "DD-PBE0": -0.08, "HISS": -0.09, "HSE06, relaxed": 0.28}], "agreement": {"margin": 0.05, "all methods": {"on_each_member's_sign": {"agree": 11, "disagree": 6, "too_close_to_tell": 1}, "on_each_pair's_order": {"agree": 112, "disagree": 19, "too_close_to_tell": 22}}, "HSE06 against r²SCAN": {"on_each_member's_sign": {"agree": 17, "disagree": 0, "too_close_to_tell": 1}, "on_each_pair's_order": {"agree": 130, "disagree": 3, "too_close_to_tell": 20}, "mean_difference": -0.218, "mean_absolute_difference_as_percent_of_the_mean_size": 31.4, "mean_absolute_difference_in_changes_between_members_as_percent_of_their_mean_size": 27.8}, "DD-PBE0 against r²SCAN": {"on_each_member's_sign": {"agree": 11, "disagree": 6, "too_close_to_tell": 1}, "on_each_pair's_order": {"agree": 128, "disagree": 8, "too_close_to_tell": 17}, "mean_difference": -0.589, "mean_absolute_difference_as_percent_of_the_mean_size": 85.0, "mean_absolute_difference_in_changes_between_members_as_percent_of_their_mean_size": 33.3}, "HISS against r²SCAN": {"on_each_member's_sign": {"agree": 12, "disagree": 2, "too_close_to_tell": 4}, "on_each_pair's_order": {"agree": 114, "disagree": 18, "too_close_to_tell": 21}, "mean_difference": -0.452, "mean_absolute_difference_as_percent_of_the_mean_size": 65.2, "mean_absolute_difference_in_changes_between_members_as_percent_of_their_mean_size": 58.6}, "HSE06, relaxed against r²SCAN": {"on_each_member's_sign": {"agree": 16, "disagree": 0, "too_close_to_tell": 1}, "on_each_pair's_order": {"agree": 118, "disagree": 2, "too_close_to_tell": 16}, "mean_difference": -0.271, "mean_absolute_difference_as_percent_of_the_mean_size": 39.4, "mean_absolute_difference_in_changes_between_members_as_percent_of_their_mean_size": 25.0}}}, {"quantity": "the level (+1/−1) from the conduction edge with H⁻ alone at −1, in eV", "methods_and_checks": ["Plane-wave PAW DFT, in periodic amorphous cells of 52 to 72 metal atoms that a learned potential quenched and r²SCAN relaxed. r²SCAN found the structures, and the hybrids are single points there. DD-PBE0 has 1/ε∞ of exact exchange, and HISS is a double range-separated hybrid. \"HSE06, relaxed\" is no single point, but has each structure converged again in HSE06. At each charge DFT relaxed starting structures about the site, and for a full shell that stayed there a learned potential proposed more. The lowest form at the site was taken, which needn't be the lowest in the cell. Where hops were searched, it then settled, step by step, into any lower minimum that it reaches with its electrons kept, either over less than 0.2 eV or, if that minimum is no hop away, by a way no higher than its lowest hop. Values are for the settled form unless they say otherwise. H was searched throughout one sphere, of radius 3.5 Å about an O, so its forms lie at different places. At +1 it's a hydroxyl. At −1 it was searched as H⁻ on metal, and separately as a hydroxyl beside two electrons that metals trap within 4.2 Å of the H, and a level takes the lower of those in each method unless it says otherwise. That second search mostly began by drawing two metals together as the O between them made way, or by making room for a lone pair on any Sn, Sb or Ge. It had no learned potential, hops or settling, so how fast its form arises is unknown, and charge 0 wasn't started from it. A formation energy has the Fermi level at the conduction edge, counts O from ½O₂ and H from ½H₂ at rest, and has Kumagai and Oba's correction for a charge's images. A level (q/q′) is the Fermi level at which those charges tie. Levels are counted from the same method's conduction edge in the perfect cell, with its atoms at rest, so a negative one is in the gap and a positive one in the band. A site that has no such form, as one that traps nothing, has no value. A random sample of defects was repeated, across some tens of amorphous oxides of In or Sn with various other cations. From each method's conduction edge, 136 levels lay on average 0.53 eV higher in r²SCAN than in the RPA with G₀W₀'s edge, and 0.38 higher in HSE06 (20 and 14% of G₀W₀'s gap). DD-PBE0's and HISS's differed from the RPA's by 2 and 4% of it (root mean squares), though their gaps are 19 and 23% wider. None of those was a one-electron level, or that of a hydroxyl's own search. Shallow forms may ionise in a larger cell. Nothing that this method gives for defects in this film has been checked against measurements. Against six measured amorphous oxides with Sn or Mg, HSE06's gaps were on average 31% too narrow, and HISS's and DD-PBE0's 12 and 15% off (root mean squares). What follows is of the same method in oxides of In, Ga and Zn alone. We found no measured thermodynamic level or formation energy of this defect in an amorphous film, so those and their trends with composition are unchecked. r²SCAN and HSE06 make H a shallow donor in crystalline ZnO, In₂O₃ and β-Ga₂O₃, as H or muonium is observed to be, while DD-PBE0 and HISS put its (+1/−1) level 0.3 eV under β-Ga₂O₃'s conduction edge. In dense amorphous InGaZnO₄ each method makes the lowest H⁺ stabler than the lowest H⁻ up to the conduction edge, in all eight cells, and in HSE06 no neutral atom was stable at any of 58 sites, as measured carriers and muons imply. A hydroxyl beside two trapped electrons, which was searched after that check, is stabler than the cell's lowest H⁺ at the edge in one of them in DD-PBE0 and HISS, and in none in r²SCAN or HSE06. With no bar set, H⁻'s filled level there (at the 50 or so sites where it stood out from the valence band) was on average 27% shallower in HSE06 than a measured state that grows with H but may be OH's, and 3 to 6% deeper in HISS and DD-PBE0. Five of hydrogen's harmonic wavenumbers in crystalline ZnO and In₂O₃ were 5.3% from measured ones in r²SCAN (root mean square, with the stretches' anharmonicity taken out), which just misses our bar of 5%. HSE06's gap of amorphous InGaZnO₄ is 21% under measured ones, and DD-PBE0's and HISS's are 8 to 9% over."], "members": [{"member": "cell 1, site 115", "r²SCAN": 1.08, "HSE06": 0.87, "DD-PBE0": 0.47, "HISS": 0.48, "HSE06, relaxed": 0.84}, {"member": "cell 1, site 124", "r²SCAN": 1.11, "HSE06": 0.95, "DD-PBE0": 0.55, "HISS": 0.56, "HSE06, relaxed": 0.92}, {"member": "cell 1, site 139", "r²SCAN": 1.13, "HSE06": 1.06, "DD-PBE0": 0.68, "HISS": 0.79, "HSE06, relaxed": 1.02}, {"member": "cell 2, site 101", "r²SCAN": 0.9, "HSE06": 0.78, "DD-PBE0": 0.39, "HISS": 0.44, "HSE06, relaxed": 0.74}, {"member": "cell 2, site 70", "r²SCAN": 0.84, "HSE06": 0.69, "DD-PBE0": 0.3, "HISS": 0.31, "HSE06, relaxed": 0.65}, {"member": "cell 2, site 83", "r²SCAN": 0.87, "HSE06": 0.79, "DD-PBE0": 0.41, "HISS": 0.5, "HSE06, relaxed": 0.75}, {"member": "cell 3, site 137", "r²SCAN": 1.29, "HSE06": 1.22, "DD-PBE0": 0.84, "HISS": 0.97, "HSE06, relaxed": 1.19}, {"member": "cell 3, site 69", "r²SCAN": 1.3, "HSE06": 1.16, "DD-PBE0": 0.76, "HISS": 0.8, "HSE06, relaxed": 1.13}, {"member": "cell 3, site 85", "r²SCAN": 1.53, "HSE06": 1.4, "DD-PBE0": 1.01, "HISS": 1.08, "HSE06, relaxed": 1.37}, {"member": "cell 4, site 103", "r²SCAN": 1.01, "HSE06": 0.88, "DD-PBE0": 0.48, "HISS": 0.49}, {"member": "cell 4, site 138", "r²SCAN": 1.06, "HSE06": 0.99, "DD-PBE0": 0.61, "HISS": 0.71, "HSE06, relaxed": 0.95}, {"member": "cell 4, site 86", "r²SCAN": 0.81, "HSE06": 0.66, "DD-PBE0": 0.25, "HISS": 0.23, "HSE06, relaxed": 0.62}, {"member": "cell 5, site 128", "r²SCAN": 1.09, "HSE06": 0.97, "DD-PBE0": 0.58, "HISS": 0.69, "HSE06, relaxed": 0.89}, {"member": "cell 5, site 66", "r²SCAN": 0.92, "HSE06": 0.71, "DD-PBE0": 0.3, "HISS": 0.27, "HSE06, relaxed": 0.64}, {"member": "cell 5, site 90", "r²SCAN": 1.13, "HSE06": 0.95, "DD-PBE0": 0.55, "HISS": 0.59, "HSE06, relaxed": 0.88}, {"member": "cell 6, site 123", "r²SCAN": 1.16, "HSE06": 1.03, "DD-PBE0": 0.64, "HISS": 0.65}, {"member": "cell 6, site 78", "r²SCAN": 0.92, "HSE06": 0.76, "DD-PBE0": 0.36, "HISS": 0.31, "HSE06, relaxed": 0.73}, {"member": "cell 6, site 90", "r²SCAN": 1.23, "HSE06": 1.06, "DD-PBE0": 0.67, "HISS": 0.68, "HSE06, relaxed": 1.02}], "agreement": {"margin": 0.05, "all methods": {"on_each_member's_sign": {"agree": 18, "disagree": 0}, "on_each_pair's_order": {"agree": 111, "disagree": 3, "too_close_to_tell": 39}}, "HSE06 against r²SCAN": {"on_each_member's_sign": {"agree": 18, "disagree": 0}, "on_each_pair's_order": {"agree": 120, "disagree": 0, "too_close_to_tell": 33}, "mean_difference": -0.136, "mean_absolute_difference_as_percent_of_the_mean_size": 12.6, "mean_absolute_difference_in_changes_between_members_as_percent_of_their_mean_size": 23.6}, "DD-PBE0 against r²SCAN": {"on_each_member's_sign": {"agree": 18, "disagree": 0}, "on_each_pair's_order": {"agree": 120, "disagree": 1, "too_close_to_tell": 32}, "mean_difference": -0.529, "mean_absolute_difference_as_percent_of_the_mean_size": 49.2, "mean_absolute_difference_in_changes_between_members_as_percent_of_their_mean_size": 28.1}, "HISS against r²SCAN": {"on_each_member's_sign": {"agree": 18, "disagree": 0}, "on_each_pair's_order": {"agree": 111, "disagree": 3, "too_close_to_tell": 39}, "mean_difference": -0.491, "mean_absolute_difference_as_percent_of_the_mean_size": 45.6, "mean_absolute_difference_in_changes_between_members_as_percent_of_their_mean_size": 54.5}, "HSE06, relaxed against r²SCAN": {"on_each_member's_sign": {"agree": 16, "disagree": 0}, "on_each_pair's_order": {"agree": 94, "disagree": 1, "too_close_to_tell": 25}, "mean_difference": -0.179, "mean_absolute_difference_as_percent_of_the_mean_size": 16.7, "mean_absolute_difference_in_changes_between_members_as_percent_of_their_mean_size": 26.8}}}, {"quantity": "the formation energy at charge −1 with H⁻ alone, in eV", "methods_and_checks": ["Plane-wave PAW DFT, in periodic amorphous cells of 52 to 72 metal atoms that a learned potential quenched and r²SCAN relaxed. r²SCAN found the structures, and the hybrids are single points there. DD-PBE0 has 1/ε∞ of exact exchange, and HISS is a double range-separated hybrid. \"HSE06, relaxed\" is no single point, but has each structure converged again in HSE06. At each charge DFT relaxed starting structures about the site, and for a full shell that stayed there a learned potential proposed more. The lowest form at the site was taken, which needn't be the lowest in the cell. Where hops were searched, it then settled, step by step, into any lower minimum that it reaches with its electrons kept, either over less than 0.2 eV or, if that minimum is no hop away, by a way no higher than its lowest hop. Values are for the settled form unless they say otherwise. H was searched throughout one sphere, of radius 3.5 Å about an O, so its forms lie at different places. At +1 it's a hydroxyl. At −1 it was searched as H⁻ on metal, and separately as a hydroxyl beside two electrons that metals trap within 4.2 Å of the H, and a level takes the lower of those in each method unless it says otherwise. That second search mostly began by drawing two metals together as the O between them made way, or by making room for a lone pair on any Sn, Sb or Ge. It had no learned potential, hops or settling, so how fast its form arises is unknown, and charge 0 wasn't started from it. A formation energy has the Fermi level at the conduction edge, counts O from ½O₂ and H from ½H₂ at rest, and has Kumagai and Oba's correction for a charge's images. A level (q/q′) is the Fermi level at which those charges tie. Levels are counted from the same method's conduction edge in the perfect cell, with its atoms at rest, so a negative one is in the gap and a positive one in the band. A site that has no such form, as one that traps nothing, has no value. A random sample of defects was repeated, across some tens of amorphous oxides of In or Sn with various other cations. From each method's conduction edge, 136 levels lay on average 0.53 eV higher in r²SCAN than in the RPA with G₀W₀'s edge, and 0.38 higher in HSE06 (20 and 14% of G₀W₀'s gap). DD-PBE0's and HISS's differed from the RPA's by 2 and 4% of it (root mean squares), though their gaps are 19 and 23% wider. None of those was a one-electron level, or that of a hydroxyl's own search. Shallow forms may ionise in a larger cell. Nothing that this method gives for defects in this film has been checked against measurements. Against six measured amorphous oxides with Sn or Mg, HSE06's gaps were on average 31% too narrow, and HISS's and DD-PBE0's 12 and 15% off (root mean squares). What follows is of the same method in oxides of In, Ga and Zn alone. We found no measured thermodynamic level or formation energy of this defect in an amorphous film, so those and their trends with composition are unchecked. r²SCAN and HSE06 make H a shallow donor in crystalline ZnO, In₂O₃ and β-Ga₂O₃, as H or muonium is observed to be, while DD-PBE0 and HISS put its (+1/−1) level 0.3 eV under β-Ga₂O₃'s conduction edge. In dense amorphous InGaZnO₄ each method makes the lowest H⁺ stabler than the lowest H⁻ up to the conduction edge, in all eight cells, and in HSE06 no neutral atom was stable at any of 58 sites, as measured carriers and muons imply. A hydroxyl beside two trapped electrons, which was searched after that check, is stabler than the cell's lowest H⁺ at the edge in one of them in DD-PBE0 and HISS, and in none in r²SCAN or HSE06. With no bar set, H⁻'s filled level there (at the 50 or so sites where it stood out from the valence band) was on average 27% shallower in HSE06 than a measured state that grows with H but may be OH's, and 3 to 6% deeper in HISS and DD-PBE0. Five of hydrogen's harmonic wavenumbers in crystalline ZnO and In₂O₃ were 5.3% from measured ones in r²SCAN (root mean square, with the stretches' anharmonicity taken out), which just misses our bar of 5%. HSE06's gap of amorphous InGaZnO₄ is 21% under measured ones, and DD-PBE0's and HISS's are 8 to 9% over."], "members": [{"member": "cell 1, site 115", "note": "Its own metals are InZn.", "r²SCAN": 1.42, "HSE06": 1.23, "DD-PBE0": 0.83, "HISS": 0.86, "HSE06, relaxed": 1.19}, {"member": "cell 1, site 124", "note": "Its own metals are InZn.", "r²SCAN": 1.16, "HSE06": 1.01, "DD-PBE0": 0.6, "HISS": 0.6, "HSE06, relaxed": 0.99}, {"member": "cell 1, site 139", "note": "Its own metals are In2.", "r²SCAN": 1.14, "HSE06": 1.04, "DD-PBE0": 0.66, "HISS": 0.76, "HSE06, relaxed": 1.0}, {"member": "cell 2, site 101", "note": "Its own metals are In2.", "r²SCAN": 0.97, "HSE06": 0.89, "DD-PBE0": 0.5, "HISS": 0.55, "HSE06, relaxed": 0.87}, {"member": "cell 2, site 70", "note": "Its own metals are In2.", "r²SCAN": 0.92, "HSE06": 0.78, "DD-PBE0": 0.37, "HISS": 0.36, "HSE06, relaxed": 0.73}, {"member": "cell 2, site 83", "note": "Its own metals are InZn.", "r²SCAN": 0.77, "HSE06": 0.71, "DD-PBE0": 0.31, "HISS": 0.35, "HSE06, relaxed": 0.66}, {"member": "cell 3, site 137", "note": "Its own metals are InZn.", "r²SCAN": 1.49, "HSE06": 1.44, "DD-PBE0": 1.06, "HISS": 1.22, "HSE06, relaxed": 1.41}, {"member": "cell 3, site 69", "note": "Its own metals are In.", "r²SCAN": 1.22, "HSE06": 1.13, "DD-PBE0": 0.73, "HISS": 0.78, "HSE06, relaxed": 1.08}, {"member": "cell 3, site 85", "note": "Its own metals are In2.", "r²SCAN": 1.7, "HSE06": 1.54, "DD-PBE0": 1.14, "HISS": 1.18, "HSE06, relaxed": 1.51}, {"member": "cell 4, site 103", "note": "Its own metals are In2Zn.", "r²SCAN": 1.04, "HSE06": 0.91, "DD-PBE0": 0.5, "HISS": 0.49}, {"member": "cell 4, site 138", "note": "Its own metals are InZn.", "r²SCAN": 1.16, "HSE06": 0.97, "DD-PBE0": 0.56, "HISS": 0.55, "HSE06, relaxed": 0.93}, {"member": "cell 4, site 86", "note": "Its own metals are Zn2.", "r²SCAN": 0.87, "HSE06": 0.86, "DD-PBE0": 0.47, "HISS": 0.54, "HSE06, relaxed": 0.83}, {"member": "cell 5, site 128", "note": "Its own metals are InZn.", "r²SCAN": 1.41, "HSE06": 1.29, "DD-PBE0": 0.89, "HISS": 1.01, "HSE06, relaxed": 1.2}, {"member": "cell 5, site 66", "note": "Its own metals are Zn2.", "r²SCAN": 1.2, "HSE06": 1.01, "DD-PBE0": 0.59, "HISS": 0.56, "HSE06, relaxed": 0.96}, {"member": "cell 5, site 90", "note": "Its own metals are Zn2.", "r²SCAN": 1.51, "HSE06": 1.33, "DD-PBE0": 0.92, "HISS": 0.95, "HSE06, relaxed": 1.26}, {"member": "cell 6, site 123", "note": "Its own metals are In2.", "r²SCAN": 1.36, "HSE06": 1.3, "DD-PBE0": 0.9, "HISS": 0.95, "HSE06, relaxed": 1.26}, {"member": "cell 6, site 78", "note": "Its own metals are InZn.", "r²SCAN": 1.02, "HSE06": 0.81, "DD-PBE0": 0.39, "HISS": 0.26, "HSE06, relaxed": 0.79}, {"member": "cell 6, site 90", "note": "Its own metals are In2.", "r²SCAN": 1.53, "HSE06": 1.37, "DD-PBE0": 0.97, "HISS": 0.99, "HSE06, relaxed": 1.33}], "agreement": {"margin": 0.05, "all methods": {"on_each_member's_sign": {"agree": 18, "disagree": 0}, "on_each_pair's_order": {"agree": 118, "disagree": 8, "too_close_to_tell": 27}}, "HSE06 against r²SCAN": {"on_each_member's_sign": {"agree": 18, "disagree": 0}, "on_each_pair's_order": {"agree": 129, "disagree": 1, "too_close_to_tell": 23}, "mean_difference": -0.126, "mean_absolute_difference_as_percent_of_the_mean_size": 10.4, "mean_absolute_difference_in_changes_between_members_as_percent_of_their_mean_size": 22.3}, "DD-PBE0 against r²SCAN": {"on_each_member's_sign": {"agree": 18, "disagree": 0}, "on_each_pair's_order": {"agree": 129, "disagree": 3, "too_close_to_tell": 21}, "mean_difference": -0.528, "mean_absolute_difference_as_percent_of_the_mean_size": 43.4, "mean_absolute_difference_in_changes_between_members_as_percent_of_their_mean_size": 25.7}, "HISS against r²SCAN": {"on_each_member's_sign": {"agree": 18, "disagree": 0}, "on_each_pair's_order": {"agree": 118, "disagree": 7, "too_close_to_tell": 28}, "mean_difference": -0.496, "mean_absolute_difference_as_percent_of_the_mean_size": 40.8, "mean_absolute_difference_in_changes_between_members_as_percent_of_their_mean_size": 45.3}, "HSE06, relaxed against r²SCAN": {"on_each_member's_sign": {"agree": 17, "disagree": 0}, "on_each_pair's_order": {"agree": 117, "disagree": 1, "too_close_to_tell": 18}, "mean_difference": -0.168, "mean_absolute_difference_as_percent_of_the_mean_size": 13.7, "mean_absolute_difference_in_changes_between_members_as_percent_of_their_mean_size": 24.0}}}, {"quantity": "the energy at charge −1 of the hydroxyl beside trapped electrons, over H⁻'s, in eV", "methods_and_checks": ["Plane-wave PAW DFT, in periodic amorphous cells of 52 to 72 metal atoms that a learned potential quenched and r²SCAN relaxed. r²SCAN found the structures, and the hybrids are single points there. DD-PBE0 has 1/ε∞ of exact exchange, and HISS is a double range-separated hybrid. \"HSE06, relaxed\" is no single point, but has each structure converged again in HSE06. At each charge DFT relaxed starting structures about the site, and for a full shell that stayed there a learned potential proposed more. The lowest form at the site was taken, which needn't be the lowest in the cell. Where hops were searched, it then settled, step by step, into any lower minimum that it reaches with its electrons kept, either over less than 0.2 eV or, if that minimum is no hop away, by a way no higher than its lowest hop. Values are for the settled form unless they say otherwise. H was searched throughout one sphere, of radius 3.5 Å about an O, so its forms lie at different places. At +1 it's a hydroxyl. At −1 it was searched as H⁻ on metal, and separately as a hydroxyl beside two electrons that metals trap within 4.2 Å of the H, and a level takes the lower of those in each method unless it says otherwise. That second search mostly began by drawing two metals together as the O between them made way, or by making room for a lone pair on any Sn, Sb or Ge. It had no learned potential, hops or settling, so how fast its form arises is unknown, and charge 0 wasn't started from it. A formation energy has the Fermi level at the conduction edge, counts O from ½O₂ and H from ½H₂ at rest, and has Kumagai and Oba's correction for a charge's images. A level (q/q′) is the Fermi level at which those charges tie. Levels are counted from the same method's conduction edge in the perfect cell, with its atoms at rest, so a negative one is in the gap and a positive one in the band. A site that has no such form, as one that traps nothing, has no value. A random sample of defects was repeated, across some tens of amorphous oxides of In or Sn with various other cations. From each method's conduction edge, 136 levels lay on average 0.53 eV higher in r²SCAN than in the RPA with G₀W₀'s edge, and 0.38 higher in HSE06 (20 and 14% of G₀W₀'s gap). DD-PBE0's and HISS's differed from the RPA's by 2 and 4% of it (root mean squares), though their gaps are 19 and 23% wider. None of those was a one-electron level, or that of a hydroxyl's own search. Shallow forms may ionise in a larger cell. Nothing that this method gives for defects in this film has been checked against measurements. Against six measured amorphous oxides with Sn or Mg, HSE06's gaps were on average 31% too narrow, and HISS's and DD-PBE0's 12 and 15% off (root mean squares). What follows is of the same method in oxides of In, Ga and Zn alone. We found no measured thermodynamic level or formation energy of this defect in an amorphous film, so those and their trends with composition are unchecked. r²SCAN and HSE06 make H a shallow donor in crystalline ZnO, In₂O₃ and β-Ga₂O₃, as H or muonium is observed to be, while DD-PBE0 and HISS put its (+1/−1) level 0.3 eV under β-Ga₂O₃'s conduction edge. In dense amorphous InGaZnO₄ each method makes the lowest H⁺ stabler than the lowest H⁻ up to the conduction edge, in all eight cells, and in HSE06 no neutral atom was stable at any of 58 sites, as measured carriers and muons imply. A hydroxyl beside two trapped electrons, which was searched after that check, is stabler than the cell's lowest H⁺ at the edge in one of them in DD-PBE0 and HISS, and in none in r²SCAN or HSE06. With no bar set, H⁻'s filled level there (at the 50 or so sites where it stood out from the valence band) was on average 27% shallower in HSE06 than a measured state that grows with H but may be OH's, and 3 to 6% deeper in HISS and DD-PBE0. Five of hydrogen's harmonic wavenumbers in crystalline ZnO and In₂O₃ were 5.3% from measured ones in r²SCAN (root mean square, with the stretches' anharmonicity taken out), which just misses our bar of 5%. HSE06's gap of amorphous InGaZnO₄ is 21% under measured ones, and DD-PBE0's and HISS's are 8 to 9% over."], "members": [{"member": "cell 1, site 115", "note": "Its trapped form is shallow in r²SCAN.", "r²SCAN": -0.5, "HSE06": -0.61, "DD-PBE0": -0.6, "HISS": -0.52, "HSE06, relaxed": -0.62}, {"member": "cell 1, site 124", "r²SCAN": -0.06, "HSE06": -0.15, "DD-PBE0": -0.12, "HISS": -0.01, "HSE06, relaxed": -0.17}, {"member": "cell 1, site 139", "r²SCAN": -0.84, "HSE06": -1.05, "DD-PBE0": -1.06, "HISS": -1.11, "HSE06, relaxed": -1.04}, {"member": "cell 2, site 101", "r²SCAN": -0.71, "HSE06": -0.73, "DD-PBE0": -0.7, "HISS": -0.51, "HSE06, relaxed": -0.76}, {"member": "cell 2, site 70", "r²SCAN": -1.0, "HSE06": -0.98, "DD-PBE0": -0.95, "HISS": -0.73, "HSE06, relaxed": -0.99}, {"member": "cell 2, site 83", "note": "Its trapped form is shallow in r²SCAN.", "r²SCAN": 0.05, "HSE06": -0.01, "DD-PBE0": 0.03, "HISS": 0.24, "HSE06, relaxed": -0.02}, {"member": "cell 3, site 137", "note": "Its trapped form is shallow in r²SCAN.", "r²SCAN": -0.38, "HSE06": -0.59, "DD-PBE0": -0.59, "HISS": -0.67, "HSE06, relaxed": -0.59}, {"member": "cell 3, site 69", "note": "Its trapped form is shallow in r²SCAN.", "r²SCAN": -0.43, "HSE06": -0.46, "DD-PBE0": -0.4, "HISS": -0.18}, {"member": "cell 3, site 85", "r²SCAN": -1.07, "HSE06": -1.06, "DD-PBE0": -1.01, "HISS": -0.77, "HSE06, relaxed": -1.06}, {"member": "cell 4, site 103", "r²SCAN": -0.49, "HSE06": -0.66, "DD-PBE0": -0.65, "HISS": -0.53}, {"member": "cell 4, site 138", "note": "Its trapped form is shallow in r²SCAN.", "r²SCAN": -0.25, "HSE06": -0.3, "DD-PBE0": -0.25, "HISS": -0.1, "HSE06, relaxed": -0.3}, {"member": "cell 4, site 86", "note": "Its trapped form is shallow in r²SCAN.", "r²SCAN": -0.06, "HSE06": -0.34, "DD-PBE0": -0.35, "HISS": -0.43, "HSE06, relaxed": -0.35}, {"member": "cell 5, site 128", "note": "Its trapped form is shallow in r²SCAN.", "r²SCAN": -0.94, "HSE06": -0.96, "DD-PBE0": -0.9, "HISS": -0.79, "HSE06, relaxed": -0.99}, {"member": "cell 5, site 66", "note": "Its trapped form is shallow in r²SCAN.", "r²SCAN": -0.49, "HSE06": -0.68, "DD-PBE0": -0.66, "HISS": -0.57, "HSE06, relaxed": -0.67}, {"member": "cell 5, site 90", "note": "Its trapped form is shallow in r²SCAN.", "r²SCAN": -0.26, "HSE06": -0.28, "DD-PBE0": -0.23, "HISS": -0.03, "HSE06, relaxed": -0.27}, {"member": "cell 6, site 123", "note": "Its trapped form is shallow in r²SCAN.", "r²SCAN": -0.66, "HSE06": -0.73, "DD-PBE0": -0.7, "HISS": -0.52, "HSE06, relaxed": -0.75}, {"member": "cell 6, site 78", "note": "Its trapped form is shallow in r²SCAN.", "r²SCAN": -0.55, "HSE06": -0.55, "DD-PBE0": -0.47, "HISS": -0.23, "HSE06, relaxed": -0.62}, {"member": "cell 6, site 90", "note": "Its trapped form is shallow in r²SCAN.", "r²SCAN": -0.87, "HSE06": -1.05, "DD-PBE0": -1.05, "HISS": -1.09, "HSE06, relaxed": -1.05}], "agreement": {"margin": 0.05, "all methods": {"on_each_member's_sign": {"agree": 15, "disagree": 0, "too_close_to_tell": 3}, "on_each_pair's_order": {"agree": 115, "disagree": 20, "too_close_to_tell": 18}}, "HSE06 against r²SCAN": {"on_each_member's_sign": {"agree": 17, "disagree": 0, "too_close_to_tell": 1}, "on_each_pair's_order": {"agree": 129, "disagree": 7, "too_close_to_tell": 17}, "mean_difference": -0.0933, "mean_absolute_difference_as_percent_of_the_mean_size": 18.1, "mean_absolute_difference_in_changes_between_members_as_percent_of_their_mean_size": 26.6}, "DD-PBE0 against r²SCAN": {"on_each_member's_sign": {"agree": 17, "disagree": 0, "too_close_to_tell": 1}, "on_each_pair's_order": {"agree": 126, "disagree": 9, "too_close_to_tell": 18}, "mean_difference": -0.0639, "mean_absolute_difference_as_percent_of_the_mean_size": 18.2, "mean_absolute_difference_in_changes_between_members_as_percent_of_their_mean_size": 33.5}, "HISS against r²SCAN": {"on_each_member's_sign": {"agree": 15, "disagree": 0, "too_close_to_tell": 3}, "on_each_pair's_order": {"agree": 115, "disagree": 20, "too_close_to_tell": 18}, "mean_difference": 0.0533, "mean_absolute_difference_as_percent_of_the_mean_size": 36.8, "mean_absolute_difference_in_changes_between_members_as_percent_of_their_mean_size": 64.0}, "HSE06, relaxed against r²SCAN": {"on_each_member's_sign": {"agree": 15, "disagree": 0, "too_close_to_tell": 1}, "on_each_pair's_order": {"agree": 102, "disagree": 3, "too_close_to_tell": 15}, "mean_difference": -0.104, "mean_absolute_difference_as_percent_of_the_mean_size": 19.6, "mean_absolute_difference_in_changes_between_members_as_percent_of_their_mean_size": 23.8}}}, {"quantity": "the barrier of the lowest hop found at charge +1 (the proton moves to another O), in eV", "methods_and_checks": ["Plane-wave PAW DFT, in periodic amorphous cells of 52 to 72 metal atoms that a learned potential quenched and r²SCAN relaxed. r²SCAN found the structures, and the hybrids are single points there. DD-PBE0 has 1/ε∞ of exact exchange, and HISS is a double range-separated hybrid. \"HSE06, relaxed\" is no single point, but has each structure converged again in HSE06. At each charge DFT relaxed starting structures about the site, and for a full shell that stayed there a learned potential proposed more. The lowest form at the site was taken, which needn't be the lowest in the cell. Where hops were searched, it then settled, step by step, into any lower minimum that it reaches with its electrons kept, either over less than 0.2 eV or, if that minimum is no hop away, by a way no higher than its lowest hop. Values are for the settled form unless they say otherwise. H was searched throughout one sphere, of radius 3.5 Å about an O, so its forms lie at different places. At +1 it's a hydroxyl. At −1 it was searched as H⁻ on metal, and separately as a hydroxyl beside two electrons that metals trap within 4.2 Å of the H, and a level takes the lower of those in each method unless it says otherwise. That second search mostly began by drawing two metals together as the O between them made way, or by making room for a lone pair on any Sn, Sb or Ge. It had no learned potential, hops or settling, so how fast its form arises is unknown, and charge 0 wasn't started from it. A hop moves an O or H by over 1.5 Å to another site, or changes what an H is bonded to. It keeps any trapped electrons at every minimum and saddle on its way, and in r²SCAN has a barrier back of at least 0.15 eV. Its barrier is r²SCAN's highest saddle over the start, with no zero-point energy or correction for images. Where it has several, those within 0.1 eV of that one were tested too, and some lower ones, as where its prefactor is large. Its rate adds the waiting time over any of them that lengthens the wait by a quarter or more in some method. An untested one may still be the slowest. A rate is along that one way, and counts no time in any minimum but the start. A hop's end may fall further. A single hop may be undone, so these aren't the activation energies of diffusion. A hop is a site's lowest of its sort in r²SCAN, even where the defect would sooner ionise. A site has no value where none of that sort was converged, and may have none where its search suggests a lower one, so those that have one needn't be typical. Nor has it one in a method in which the hop is shallow, with a filled level at its start or a counted saddle over the conduction edge or within 0.3 eV of it. A random sample of defects was repeated, across some tens of amorphous oxides of In or Sn with various other cations. Against the RPA at the same structures, 227 barriers differed by 14% of their mean in r²SCAN, 8% in HSE06, 7% in DD-PBE0 and 18% in HISS (root mean squares). On average r²SCAN's were 7% lower, and HISS's 7% higher. The following tests are of the same methods in amorphous In–Ga–Zn oxides, and not in this film. Converged again in cells eight times as large, in r²SCAN at the lower cutoff, 61 barriers moved by 0.10 eV (root mean square; 12% of their mean), and most where the defect rearranges the film widely. Nine more had saddles whose filled level lay over r²SCAN's conduction edge or within 0.3 eV of it, and at least four of those ionised. Even with their electrons kept at the defect, the nine fell by 25% on average (17% in HSE06 at those structures), and two by over 75%. Nothing that this method gives for defects in this film has been checked against measurements. Against six measured amorphous oxides with Sn or Mg, HSE06's gaps were on average 31% too narrow, and HISS's and DD-PBE0's 12 and 15% off (root mean squares). What follows is of the same method in oxides of In, Ga and Zn alone. We found no measurement of single hops in a film, or of H⁻'s, so only H⁺'s long-range diffusion was tested. For H⁺ in crystalline In₂O₃, HSE06's diffusivity at 450 °C was 6 times the measured one, within our bar of 30 times, but its activation energy was 44% (0.21 eV) too high, which misses our bar of 25%. In amorphous InGaZnO₄, HSE06's diffusivity (a geometric mean of eight cells) was off from four measured ones by a factor of 12 (from the logarithms' root mean square), within the bar of 30, being about 12 times too low at 100 °C and 19 times too high at 400. Its activation energy was 54% (0.44 eV) over the slope through those four, which misses the bar of 25%, and the other methods' were 46 to 68% over. The search was widened after the first comparison, in which HSE06 had a factor of 14 and 61%. The four are from one study, by way of a later paper's figure, of films rich in H whose ratio we took to be 1:1:1, and don't lie on one line: deuterium's slope up to 200 °C is 0.89 eV, and H's from 300 °C is 1.29. In crystalline ZnO, where we set no bar as measured slopes disagree, HSE06's diffusivity at 300 °C was about 85 times two measured ones, which traps may lower. Models of films' anneals and transistors' drift that were built on like calculations have missed their tests against measurements."], "members": [{"member": "cell 1, site 115", "note": "Its own metals are In2Zn.", "r²SCAN": 0.31, "HSE06": 0.33, "DD-PBE0": 0.35, "HISS": 0.43, "HSE06, relaxed": 0.32}, {"member": "cell 1, site 124", "note": "Its own metals are In2Zn.", "r²SCAN": 0.9, "HSE06": 0.91, "DD-PBE0": 0.92, "HISS": 0.95, "HSE06, relaxed": 0.9}, {"member": "cell 1, site 139", "note": "Its own metals are InZn.", "r²SCAN": 0.78, "HSE06": 0.76, "DD-PBE0": 0.77, "HISS": 0.82, "HSE06, relaxed": 0.77}, {"member": "cell 2, site 101", "note": "Its own metals are In3.", "r²SCAN": 0.57, "HSE06": 0.59, "DD-PBE0": 0.61, "HISS": 0.68, "HSE06, relaxed": 0.6}, {"member": "cell 2, site 70", "note": "Its own metals are In3.", "r²SCAN": 0.66, "HSE06": 0.66, "DD-PBE0": 0.67, "HISS": 0.7, "HSE06, relaxed": 0.64}, {"member": "cell 2, site 83", "note": "Its own metals are In2Zn.", "r²SCAN": 0.73, "HSE06": 0.75, "DD-PBE0": 0.76, "HISS": 0.77, "HSE06, relaxed": 0.75}, {"member": "cell 3, site 137", "note": "Its own metals are In3.", "r²SCAN": 0.97, "HSE06": 0.95, "DD-PBE0": 0.94, "HISS": 0.91, "HSE06, relaxed": 0.94}, {"member": "cell 3, site 85", "note": "Its own metals are In3.", "r²SCAN": 0.64, "HSE06": 0.71, "DD-PBE0": 0.72, "HISS": 0.78, "HSE06, relaxed": 0.72}, {"member": "cell 4, site 103", "note": "Its own metals are In2Zn.", "r²SCAN": 0.97, "HSE06": 1.07, "DD-PBE0": 1.1, "HISS": 1.24, "HSE06, relaxed": 1.08}, {"member": "cell 4, site 138", "note": "Its own metals are InAlZn.", "r²SCAN": 0.47, "HSE06": 0.55, "DD-PBE0": 0.54, "HISS": 0.53, "HSE06, relaxed": 0.55}, {"member": "cell 5, site 128", "note": "Its own metals are In3.", "r²SCAN": 0.67, "HSE06": 0.79, "DD-PBE0": 0.81, "HISS": 0.93, "HSE06, relaxed": 0.8}, {"member": "cell 5, site 66", "note": "Its own metals are In2Zn.", "r²SCAN": 0.5, "HSE06": 0.36, "DD-PBE0": 0.37, "HISS": 0.33, "HSE06, relaxed": 0.34}, {"member": "cell 5, site 90", "note": "Its own metals are In3.", "r²SCAN": 0.28, "HSE06": 0.16, "DD-PBE0": 0.16, "HISS": 0.14, "HSE06, relaxed": 0.18}, {"member": "cell 6, site 78", "note": "Its own metals are In2.", "r²SCAN": 0.55, "HSE06": 0.59, "DD-PBE0": 0.6, "HISS": 0.63, "HSE06, relaxed": 0.55}, {"member": "cell 6, site 90", "note": "Its own metals are In2Zn.", "r²SCAN": 0.5, "HSE06": 0.43, "DD-PBE0": 0.44, "HISS": 0.48, "HSE06, relaxed": 0.42}], "agreement": {"margin": 0.05, "all methods": {"on_each_member's_sign": {"agree": 15, "disagree": 0}, "on_each_pair's_order": {"agree": 81, "disagree": 3, "too_close_to_tell": 21}}, "HSE06 against r²SCAN": {"on_each_member's_sign": {"agree": 15, "disagree": 0}, "on_each_pair's_order": {"agree": 85, "disagree": 0, "too_close_to_tell": 20}, "mean_difference": 0.00733, "mean_absolute_difference_as_percent_of_the_mean_size": 8.9, "mean_absolute_difference_in_changes_between_members_as_percent_of_their_mean_size": 34.3}, "DD-PBE0 against r²SCAN": {"on_each_member's_sign": {"agree": 15, "disagree": 0}, "on_each_pair's_order": {"agree": 87, "disagree": 0, "too_close_to_tell": 18}, "mean_difference": 0.0173, "mean_absolute_difference_as_percent_of_the_mean_size": 10.1, "mean_absolute_difference_in_changes_between_members_as_percent_of_their_mean_size": 36.3}, "HISS against r²SCAN": {"on_each_member's_sign": {"agree": 15, "disagree": 0}, "on_each_pair's_order": {"agree": 83, "disagree": 3, "too_close_to_tell": 19}, "mean_difference": 0.0547, "mean_absolute_difference_as_percent_of_the_mean_size": 16.8, "mean_absolute_difference_in_changes_between_members_as_percent_of_their_mean_size": 56.2}, "HSE06, relaxed against r²SCAN": {"on_each_member's_sign": {"agree": 15, "disagree": 0}, "on_each_pair's_order": {"agree": 84, "disagree": 0, "too_close_to_tell": 21}, "mean_difference": 0.004, "mean_absolute_difference_as_percent_of_the_mean_size": 9.1, "mean_absolute_difference_in_changes_between_members_as_percent_of_their_mean_size": 36.3}}}, {"quantity": "the barrier of the lowest hop found at charge −1 (from H on metal to a hydroxyl), in eV", "methods_and_checks": ["Plane-wave PAW DFT, in periodic amorphous cells of 52 to 72 metal atoms that a learned potential quenched and r²SCAN relaxed. r²SCAN found the structures, and the hybrids are single points there. DD-PBE0 has 1/ε∞ of exact exchange, and HISS is a double range-separated hybrid. \"HSE06, relaxed\" is no single point, but has each structure converged again in HSE06. At each charge DFT relaxed starting structures about the site, and for a full shell that stayed there a learned potential proposed more. The lowest form at the site was taken, which needn't be the lowest in the cell. Where hops were searched, it then settled, step by step, into any lower minimum that it reaches with its electrons kept, either over less than 0.2 eV or, if that minimum is no hop away, by a way no higher than its lowest hop. Values are for the settled form unless they say otherwise. H was searched throughout one sphere, of radius 3.5 Å about an O, so its forms lie at different places. At +1 it's a hydroxyl. At −1 it was searched as H⁻ on metal, and separately as a hydroxyl beside two electrons that metals trap within 4.2 Å of the H, and a level takes the lower of those in each method unless it says otherwise. That second search mostly began by drawing two metals together as the O between them made way, or by making room for a lone pair on any Sn, Sb or Ge. It had no learned potential, hops or settling, so how fast its form arises is unknown, and charge 0 wasn't started from it. A hop moves an O or H by over 1.5 Å to another site, or changes what an H is bonded to. It keeps any trapped electrons at every minimum and saddle on its way, and in r²SCAN has a barrier back of at least 0.15 eV. Its barrier is r²SCAN's highest saddle over the start, with no zero-point energy or correction for images. Where it has several, those within 0.1 eV of that one were tested too, and some lower ones, as where its prefactor is large. Its rate adds the waiting time over any of them that lengthens the wait by a quarter or more in some method. An untested one may still be the slowest. A rate is along that one way, and counts no time in any minimum but the start. A hop's end may fall further. A single hop may be undone, so these aren't the activation energies of diffusion. A hop is a site's lowest of its sort in r²SCAN, even where the defect would sooner ionise. A site has no value where none of that sort was converged, and may have none where its search suggests a lower one, so those that have one needn't be typical. Nor has it one in a method in which the hop is shallow, with a filled level at its start or a counted saddle over the conduction edge or within 0.3 eV of it. A random sample of defects was repeated, across some tens of amorphous oxides of In or Sn with various other cations. Against the RPA at the same structures, 227 barriers differed by 14% of their mean in r²SCAN, 8% in HSE06, 7% in DD-PBE0 and 18% in HISS (root mean squares). On average r²SCAN's were 7% lower, and HISS's 7% higher. The following tests are of the same methods in amorphous In–Ga–Zn oxides, and not in this film. Converged again in cells eight times as large, in r²SCAN at the lower cutoff, 61 barriers moved by 0.10 eV (root mean square; 12% of their mean), and most where the defect rearranges the film widely. Nine more had saddles whose filled level lay over r²SCAN's conduction edge or within 0.3 eV of it, and at least four of those ionised. Even with their electrons kept at the defect, the nine fell by 25% on average (17% in HSE06 at those structures), and two by over 75%. Nothing that this method gives for defects in this film has been checked against measurements. Against six measured amorphous oxides with Sn or Mg, HSE06's gaps were on average 31% too narrow, and HISS's and DD-PBE0's 12 and 15% off (root mean squares). What follows is of the same method in oxides of In, Ga and Zn alone. We found no measurement of single hops in a film, or of H⁻'s, so only H⁺'s long-range diffusion was tested. For H⁺ in crystalline In₂O₃, HSE06's diffusivity at 450 °C was 6 times the measured one, within our bar of 30 times, but its activation energy was 44% (0.21 eV) too high, which misses our bar of 25%. In amorphous InGaZnO₄, HSE06's diffusivity (a geometric mean of eight cells) was off from four measured ones by a factor of 12 (from the logarithms' root mean square), within the bar of 30, being about 12 times too low at 100 °C and 19 times too high at 400. Its activation energy was 54% (0.44 eV) over the slope through those four, which misses the bar of 25%, and the other methods' were 46 to 68% over. The search was widened after the first comparison, in which HSE06 had a factor of 14 and 61%. The four are from one study, by way of a later paper's figure, of films rich in H whose ratio we took to be 1:1:1, and don't lie on one line: deuterium's slope up to 200 °C is 0.89 eV, and H's from 300 °C is 1.29. In crystalline ZnO, where we set no bar as measured slopes disagree, HSE06's diffusivity at 300 °C was about 85 times two measured ones, which traps may lower. Models of films' anneals and transistors' drift that were built on like calculations have missed their tests against measurements."], "members": [{"member": "cell 1, site 115", "note": "Its own metals are InZn.", "HSE06": 0.52, "DD-PBE0": 0.56, "HISS": 0.68, "HSE06, relaxed": 0.52}, {"member": "cell 1, site 139", "note": "Its own metals are In2.", "HSE06": 1.81, "DD-PBE0": 1.85, "HISS": 2.04, "HSE06, relaxed": 1.79}, {"member": "cell 2, site 101", "note": "Its own metals are In2.", "HSE06": 0.86, "DD-PBE0": 0.89, "HISS": 1.03, "HSE06, relaxed": 0.86}, {"member": "cell 2, site 70", "note": "Its own metals are In2.", "r²SCAN": 1.8, "HSE06": 1.87, "DD-PBE0": 1.91, "HISS": 2.13, "HSE06, relaxed": 1.87}, {"member": "cell 3, site 69", "note": "Its own metals are In.", "HSE06": 1.02, "DD-PBE0": 1.06, "HISS": 1.25, "HSE06, relaxed": 1.04}, {"member": "cell 4, site 138", "note": "Its own metals are InZn. In r²SCAN it would probably ionise first.", "HSE06": 1.06, "DD-PBE0": 1.1, "HISS": 1.28, "HSE06, relaxed": 1.06}, {"member": "cell 4, site 86", "note": "Its own metals are Zn2.", "HSE06": 1.57, "DD-PBE0": 1.62, "HISS": 1.84, "HSE06, relaxed": 1.56}, {"member": "cell 5, site 66", "note": "Its own metals are Zn2. In r²SCAN it would probably ionise first.", "HSE06": 1.35, "DD-PBE0": 1.39, "HISS": 1.54, "HSE06, relaxed": 1.35}, {"member": "cell 6, site 123", "note": "Its own metals are In2.", "r²SCAN": 0.62, "HSE06": 0.66, "DD-PBE0": 0.69, "HISS": 0.85, "HSE06, relaxed": 0.66}, {"member": "cell 6, site 78", "note": "Its own metals are InZn.", "r²SCAN": 0.81, "HSE06": 0.84, "DD-PBE0": 0.87, "HISS": 1.03, "HSE06, relaxed": 0.83}], "agreement": {"margin": 0.05, "all methods": {"on_each_member's_sign": {"agree": 10, "disagree": 0}, "on_each_pair's_order": {"agree": 43, "disagree": 0, "too_close_to_tell": 2}}, "DD-PBE0 against HSE06": {"on_each_member's_sign": {"agree": 10, "disagree": 0}, "on_each_pair's_order": {"agree": 43, "disagree": 0, "too_close_to_tell": 2}, "mean_difference": 0.038, "mean_absolute_difference_as_percent_of_the_mean_size": 3.3, "mean_absolute_difference_in_changes_between_members_as_percent_of_their_mean_size": 1.2}, "HISS against HSE06": {"on_each_member's_sign": {"agree": 10, "disagree": 0}, "on_each_pair's_order": {"agree": 43, "disagree": 0, "too_close_to_tell": 2}, "mean_difference": 0.211, "mean_absolute_difference_as_percent_of_the_mean_size": 18.3, "mean_absolute_difference_in_changes_between_members_as_percent_of_their_mean_size": 7.8}, "HSE06, relaxed against HSE06": {"on_each_member's_sign": {"agree": 10, "disagree": 0}, "on_each_pair's_order": {"agree": 43, "disagree": 0, "too_close_to_tell": 2}, "mean_difference": -0.002, "mean_absolute_difference_as_percent_of_the_mean_size": 0.5, "mean_absolute_difference_in_changes_between_members_as_percent_of_their_mean_size": 1.9}, "r²SCAN against HSE06": {"on_each_member's_sign": {"agree": 3, "disagree": 0}, "on_each_pair's_order": {"agree": 3, "disagree": 0}, "mean_difference": -0.0467, "mean_absolute_difference_as_percent_of_the_mean_size": 4.2, "mean_absolute_difference_in_changes_between_members_as_percent_of_their_mean_size": 3.3}}}, {"quantity": "the barrier of the lowest hop found at charge −1 (H moves among the metals), in eV", "methods_and_checks": ["Plane-wave PAW DFT, in periodic amorphous cells of 52 to 72 metal atoms that a learned potential quenched and r²SCAN relaxed. r²SCAN found the structures, and the hybrids are single points there. DD-PBE0 has 1/ε∞ of exact exchange, and HISS is a double range-separated hybrid. \"HSE06, relaxed\" is no single point, but has each structure converged again in HSE06. At each charge DFT relaxed starting structures about the site, and for a full shell that stayed there a learned potential proposed more. The lowest form at the site was taken, which needn't be the lowest in the cell. Where hops were searched, it then settled, step by step, into any lower minimum that it reaches with its electrons kept, either over less than 0.2 eV or, if that minimum is no hop away, by a way no higher than its lowest hop. Values are for the settled form unless they say otherwise. H was searched throughout one sphere, of radius 3.5 Å about an O, so its forms lie at different places. At +1 it's a hydroxyl. At −1 it was searched as H⁻ on metal, and separately as a hydroxyl beside two electrons that metals trap within 4.2 Å of the H, and a level takes the lower of those in each method unless it says otherwise. That second search mostly began by drawing two metals together as the O between them made way, or by making room for a lone pair on any Sn, Sb or Ge. It had no learned potential, hops or settling, so how fast its form arises is unknown, and charge 0 wasn't started from it. A hop moves an O or H by over 1.5 Å to another site, or changes what an H is bonded to. It keeps any trapped electrons at every minimum and saddle on its way, and in r²SCAN has a barrier back of at least 0.15 eV. Its barrier is r²SCAN's highest saddle over the start, with no zero-point energy or correction for images. Where it has several, those within 0.1 eV of that one were tested too, and some lower ones, as where its prefactor is large. Its rate adds the waiting time over any of them that lengthens the wait by a quarter or more in some method. An untested one may still be the slowest. A rate is along that one way, and counts no time in any minimum but the start. A hop's end may fall further. A single hop may be undone, so these aren't the activation energies of diffusion. A hop is a site's lowest of its sort in r²SCAN, even where the defect would sooner ionise. A site has no value where none of that sort was converged, and may have none where its search suggests a lower one, so those that have one needn't be typical. Nor has it one in a method in which the hop is shallow, with a filled level at its start or a counted saddle over the conduction edge or within 0.3 eV of it. A random sample of defects was repeated, across some tens of amorphous oxides of In or Sn with various other cations. Against the RPA at the same structures, 227 barriers differed by 14% of their mean in r²SCAN, 8% in HSE06, 7% in DD-PBE0 and 18% in HISS (root mean squares). On average r²SCAN's were 7% lower, and HISS's 7% higher. The following tests are of the same methods in amorphous In–Ga–Zn oxides, and not in this film. Converged again in cells eight times as large, in r²SCAN at the lower cutoff, 61 barriers moved by 0.10 eV (root mean square; 12% of their mean), and most where the defect rearranges the film widely. Nine more had saddles whose filled level lay over r²SCAN's conduction edge or within 0.3 eV of it, and at least four of those ionised. Even with their electrons kept at the defect, the nine fell by 25% on average (17% in HSE06 at those structures), and two by over 75%. Nothing that this method gives for defects in this film has been checked against measurements. Against six measured amorphous oxides with Sn or Mg, HSE06's gaps were on average 31% too narrow, and HISS's and DD-PBE0's 12 and 15% off (root mean squares). What follows is of the same method in oxides of In, Ga and Zn alone. We found no measurement of single hops in a film, or of H⁻'s, so only H⁺'s long-range diffusion was tested. For H⁺ in crystalline In₂O₃, HSE06's diffusivity at 450 °C was 6 times the measured one, within our bar of 30 times, but its activation energy was 44% (0.21 eV) too high, which misses our bar of 25%. In amorphous InGaZnO₄, HSE06's diffusivity (a geometric mean of eight cells) was off from four measured ones by a factor of 12 (from the logarithms' root mean square), within the bar of 30, being about 12 times too low at 100 °C and 19 times too high at 400. Its activation energy was 54% (0.44 eV) over the slope through those four, which misses the bar of 25%, and the other methods' were 46 to 68% over. The search was widened after the first comparison, in which HSE06 had a factor of 14 and 61%. The four are from one study, by way of a later paper's figure, of films rich in H whose ratio we took to be 1:1:1, and don't lie on one line: deuterium's slope up to 200 °C is 0.89 eV, and H's from 300 °C is 1.29. In crystalline ZnO, where we set no bar as measured slopes disagree, HSE06's diffusivity at 300 °C was about 85 times two measured ones, which traps may lower. Models of films' anneals and transistors' drift that were built on like calculations have missed their tests against measurements."], "members": [{"member": "cell 1, site 115", "note": "Its own metals are InZn.", "r²SCAN": 0.58, "HSE06": 0.71, "DD-PBE0": 0.71, "HISS": 0.7, "HSE06, relaxed": 0.71}, {"member": "cell 1, site 124", "note": "Its own metals are InZn.", "r²SCAN": 0.39, "HSE06": 0.39, "DD-PBE0": 0.39, "HISS": 0.42, "HSE06, relaxed": 0.39}, {"member": "cell 1, site 139", "note": "Its own metals are In2.", "r²SCAN": 0.67, "HSE06": 0.63, "DD-PBE0": 0.61, "HISS": 0.56, "HSE06, relaxed": 0.63}, {"member": "cell 2, site 101", "note": "Its own metals are In2.", "r²SCAN": 1.07, "HSE06": 1.09, "DD-PBE0": 1.1, "HISS": 1.16, "HSE06, relaxed": 1.07}, {"member": "cell 2, site 70", "note": "Its own metals are In2.", "r²SCAN": 1.0, "HSE06": 1.05, "DD-PBE0": 1.05, "HISS": 1.12, "HSE06, relaxed": 1.06}, {"member": "cell 2, site 83", "note": "Its own metals are InZn.", "r²SCAN": 1.09, "HSE06": 1.08, "DD-PBE0": 1.09, "HISS": 1.17, "HSE06, relaxed": 1.1}, {"member": "cell 3, site 137", "note": "Its own metals are InZn.", "r²SCAN": 0.39, "HSE06": 0.31, "DD-PBE0": 0.31, "HISS": 0.28, "HSE06, relaxed": 0.32}, {"member": "cell 3, site 69", "note": "Its own metals are In.", "r²SCAN": 0.28, "HSE06": 0.25, "DD-PBE0": 0.25, "HISS": 0.23, "HSE06, relaxed": 0.27}, {"member": "cell 3, site 85", "note": "Its own metals are In2.", "r²SCAN": 0.25, "HSE06": 0.28, "DD-PBE0": 0.29, "HISS": 0.36, "HSE06, relaxed": 0.29}, {"member": "cell 4, site 103", "note": "Its own metals are In2Zn.", "r²SCAN": 1.18, "HSE06": 1.27, "DD-PBE0": 1.3, "HISS": 1.46}, {"member": "cell 4, site 86", "note": "Its own metals are Zn2.", "r²SCAN": 1.52, "HSE06": 1.52, "DD-PBE0": 1.53, "HISS": 1.65, "HSE06, relaxed": 1.5}, {"member": "cell 5, site 128", "note": "Its own metals are InZn.", "r²SCAN": 0.75, "HSE06": 0.65, "DD-PBE0": 0.64, "HISS": 0.59, "HSE06, relaxed": 0.68}, {"member": "cell 5, site 66", "note": "Its own metals are Zn2. In r²SCAN it would probably ionise first.", "r²SCAN": 1.01, "HSE06": 1.06, "DD-PBE0": 1.07, "HISS": 1.12, "HSE06, relaxed": 1.03}, {"member": "cell 5, site 90", "note": "Its own metals are Zn2.", "r²SCAN": 0.36, "HSE06": 0.4, "DD-PBE0": 0.41, "HISS": 0.48, "HSE06, relaxed": 0.4}, {"member": "cell 6, site 123", "note": "Its own metals are In2.", "r²SCAN": 1.33, "HSE06": 1.3, "DD-PBE0": 1.3, "HISS": 1.39, "HSE06, relaxed": 1.3}, {"member": "cell 6, site 78", "note": "Its own metals are InZn.", "r²SCAN": 0.69, "HSE06": 0.79, "DD-PBE0": 0.81, "HISS": 0.99, "HSE06, relaxed": 0.79}, {"member": "cell 6, site 90", "note": "Its own metals are In2.", "r²SCAN": 0.4, "HSE06": 0.44, "DD-PBE0": 0.45, "HISS": 0.53, "HSE06, relaxed": 0.45}], "agreement": {"margin": 0.05, "all methods": {"on_each_member's_sign": {"agree": 17, "disagree": 0}, "on_each_pair's_order": {"agree": 114, "disagree": 5, "too_close_to_tell": 17}}, "HSE06 against r²SCAN": {"on_each_member's_sign": {"agree": 17, "disagree": 0}, "on_each_pair's_order": {"agree": 116, "disagree": 3, "too_close_to_tell": 17}, "mean_difference": 0.0153, "mean_absolute_difference_as_percent_of_the_mean_size": 6.5, "mean_absolute_difference_in_changes_between_members_as_percent_of_their_mean_size": 15.5}, "DD-PBE0 against r²SCAN": {"on_each_member's_sign": {"agree": 17, "disagree": 0}, "on_each_pair's_order": {"agree": 116, "disagree": 3, "too_close_to_tell": 17}, "mean_difference": 0.0206, "mean_absolute_difference_as_percent_of_the_mean_size": 7.5, "mean_absolute_difference_in_changes_between_members_as_percent_of_their_mean_size": 17.4}, "HISS against r²SCAN": {"on_each_member's_sign": {"agree": 17, "disagree": 0}, "on_each_pair's_order": {"agree": 114, "disagree": 5, "too_close_to_tell": 17}, "mean_difference": 0.0735, "mean_absolute_difference_as_percent_of_the_mean_size": 16.3, "mean_absolute_difference_in_changes_between_members_as_percent_of_their_mean_size": 29.9}, "HSE06, relaxed against r²SCAN": {"on_each_member's_sign": {"agree": 16, "disagree": 0}, "on_each_pair's_order": {"agree": 101, "disagree": 2, "too_close_to_tell": 17}, "mean_difference": 0.0131, "mean_absolute_difference_as_percent_of_the_mean_size": 5.9, "mean_absolute_difference_in_changes_between_members_as_percent_of_their_mean_size": 14.2}}}]}